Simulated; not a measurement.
{"formula": "Pd4AuTe", "space_group": "Cmmm", "property": "orbital make-up of the electronic states", "method": {"name": "r²SCAN, with Löwdin's projections of the states", "program": "our DFT code", "known_error": "In our tests on 61 crystals, our DFT code and VASP agreed within 0.05 eV on a centre and 1 point on a share nine times in ten, but another choice of orbitals often changes a share by 10 to 60% of itself, and typically moves a centre by 0.1 eV, or by 0.3 for an early metal's d and 0.7 for a metal's p."}, "notes": ["Our DFT code projects the states on free atoms' orbitals, made orthogonal by Löwdin's method, and our own script averages over energy, so counts and shares are approximate.", "A shell's centre is the mean energy of the middle 80% of its filled states, over all its element's atoms, and its marks are the means around their 10% and 90% points. Its count includes its share of the bonds, so a formally empty shell has one too.", "Energies are from the Fermi level, and states are counted down to −12 eV, or −17 for Te 5s and Te 5p. A shell may have gaps between its marks, so its centre is a mean and needn't be a level. Weight in a distant band can pull a mark far out, and the centre too.", "Densities of states are of both spins, and are converged to about 5%, except beside narrow peaks and in dips. Those at the Fermi level are averaged over about 0.1 eV, so beside a steep edge they take in its tail.", "The rest of the states lies in shells that aren't named, such as most elements' outer s, or in no orbital, as between the atoms. Most metals' empty p shells aren't projected on, so their neighbours' counts and shares take in part of that weight.", "These states are calculated without spin–orbit coupling, which would split Au 5d and Te 5p."], "structure": {"cell": {"a": 4.827, "b": 8.595, "c": 4.816}, "sites": [["Pd", "4i", 0, 0.3353, 0], ["Pd", "4j", 0, 0.163, 0.5], ["Au", "2a", 0, 0, 0], ["Te", "2c", 0.5, 0, 0.5]], "relaxed_in": "r²SCAN", "starting_structure": "a calculated one from the Alexandria database"}, "values": {"filled_shells": {"Pd 4d": {"electrons_per_atom": 9.4, "centre_eV": -2.53, "lower_mark_eV": -4.9, "upper_mark_eV": -0.9}, "Au 5d": {"electrons_per_atom": 9.7, "centre_eV": -4.15, "lower_mark_eV": -5.4, "upper_mark_eV": -1.7}, "Te 5s": {"electrons_per_atom": 1.8, "centre_eV": -12.39, "lower_mark_eV": -13.2, "upper_mark_eV": -3.8}, "Te 5p": {"electrons_per_atom": 3.9, "centre_eV": -5.07, "lower_mark_eV": -6.8, "upper_mark_eV": -1.0}}, "states_at_the_fermi_level_per_eV_per_atom": 0.44, "mean_states_per_eV_per_atom_in_ranges_from_the_fermi_level": {"−1.5 to 0 eV": 1.31, "−0.3 to 0 eV": 0.53, "0 to 0.3 eV": 0.4, "0 to 1.5 eV": 0.38}, "shares_at_the_fermi_level_percent": {"Pd 4d": 56, "Te 5p": 19, "Au 5d": 7, "Te 5s": 3, "the rest": 16}, "states_at_the_fermi_level_per_eV_per_atom_of_its_element": {"Pd 4d": 0.37, "Au 5d": 0.17, "Te 5s": 0.068, "Te 5p": 0.49}}, "ground_state": {"method": "r²SCAN", "program": "our DFT code", "energy_above_hull_meV_per_atom": 51, "magnetic_order": "none"}, "notes_on_the_results": {"notes": ["Within 1.5 eV of the Fermi level the density of states, per eV and atom and averaged over about 0.1 eV, is highest (3.02) at the lower end of that range. Within 1.5 eV of the Fermi level it is lowest (0.20) at the upper end of that range.", "The remaining notes are on the crystal's structure and ground state.", "The crystal's relaxation began in space group C2/m with 6 atoms in the primitive cell, and ended within 0.03 Å of the higher symmetry of space group Cmmm."]}, "run_times": {"this_property": ["Our DFT code, r²SCAN single point with density of states (6 atoms, 648 k-points, 3,584-point k-mesh for the density of states): 30 s on 16 vCPUs (AMD EPYC)."]}}